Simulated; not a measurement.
{"formula": "Zr0.875Nb0.125O2", "space_group": "P2_1/c", "property": "random alloy", "of": {"alloy": "Zr1-xNbxO2", "x": 0.125}, "method": {"name": "r²SCAN on a special quasirandom cell of 48 atoms, at 0 K and without the entropy of mixing; the gap is HSE06's without spin–orbit coupling, from that cell's highest filled level to its lowest empty one", "program": "The DFT code, and icet 4.0 for the arrangement", "known_error": "In our one test on a magnet of a 4d or 5d metal HSE06's gap was about 2 eV wider than the measured one, and in 44 magnetic insulators of 3d metals it missed by 0.7 eV on average."}, "notes": ["The gap is that of one small arrangement, whose outermost levels may lie on a few atoms, so it can differ in a larger cell.", "In our tests two codes' mixing energies differed by up to 1.3 meV per atom, which here would be 0.04 eV in the interaction parameter.", "Without a U, r²SCAN's gap in a compound with moments on an open d shell can be several times too narrow, or missing.", "HSE06 can hold up the moments of an open d shell, and open a false gap in a compound that is really a metal, or make a real gap far too wide.", "r²SCAN can choose the wrong magnetic order for an end member, or give one to a crystal that really has none.", "The cell holds only 2 Nb atoms, so it is a rough stand-in for a random alloy.", "The distances are means over each shared site's 7 nearest atoms.", "The formation energy is relative to ω-Zr (lower in r²SCAN than its usual form), bcc Nb and O₂ molecules.", "Our list of phases has no other structure of this formula, so none was compared."], "structure": {"cell": {"a": 5.142, "b": 5.201, "c": 5.339, "beta": 99.84}, "sites": [[{"Zr": 0.875, "Nb": 0.125}, "4e", 0.2233, 0.0439, 0.2906], ["O", "4e", 0.0516, 0.7436, 0.5221], ["O", "4e", 0.4335, 0.1728, 0.65]], "relaxed_in": "r²SCAN", "starting_structure": "one between the relaxed ZrO2 and NbO2, both begun in the structure of ZrO2, which is a measured one from the Crystallography Open Database"}, "values": {"band_gap_eV": 1.8, "mixing_energy_meV_per_atom": 9.8, "interaction_parameter_eV_per_shared_site": 0.268, "formation_energy_eV_per_atom": -3.607, "net_spin_moment_μB_per_atom": 0.0, "mean_sizes_of_spin_moments_in_atomic_spheres_μB": {"Nb": 0.41}, "density_g_per_cm3": 5.83, "volume_Å3_per_atom": 11.72, "volume_above_vegards_law_percent": 0.3, "mean_nearest_neighbour_distances_Å": {"Zr–O": 2.16, "Nb–O": 2.13}}, "ground_state": {"method": "r²SCAN", "program": "dft", "energy_above_hull_meV_per_atom": 16}, "notes_on_the_results": {"notes": ["Among measured and predicted phases the hull is of ZrO2 (P2_1/c) and NbO2 (I4_1/a), and lies 6 meV per atom below the end members in this structure, from which the mixing energy is taken.", "The cell's spins were started in the antiferromagnetic order that was found for NbO2. No other start was tried, so a lower state may exist, and a real alloy's spins may be disordered. The mixing energy is taken from each end member's own lowest state, which for ZrO2 has no moments.", "The structure is the supercell's average, in ZrO2's symmetry, and the atoms lie up to 0.08 Å from its sites. A learned potential took the relaxation's first steps, and DFT finished it."]}, "run_times": {"this_property": ["r²SCAN single point, 9 runs (12 atoms): from 7 s (150 k-points, light settings) to 3.1 min (80 k-points, spin-polarised) on 4 vCPUs, summing to 7.1 min.", "r²SCAN single point, 13 runs: from 14 s (24 atoms, 72 k-points, spin-polarised, light settings) to 12 min (48 atoms, 180 k-points, spin-polarised) on 16 vCPUs (AMD EPYC), summing to 18 min.", "r²SCAN relaxation (12 atoms, 72 k-points, 6 steps): 70 s on 4 vCPUs (Intel Xeon).", "r²SCAN relaxation, 3 runs: from 44 s (12 atoms, 288 k-points, 10 steps) to 15 min (48 atoms, 80 k-points, spin-polarised, 3 steps) on 16 vCPUs (AMD EPYC), summing to 20 min.", "r²SCAN single point with band energies, 6 runs: from 5 s (12 atoms, 72 k-points, bands at 148 k-points) to 50 min (48 atoms, 180 k-points, bands at 179 k-points, spin-polarised) on 16 vCPUs, summing to 78 min.", "r²SCAN single point with band energies, 2 runs (12 atoms, 72 k-points): 6 s (bands at 31 k-points) and 6 s (bands at 10 k-points) on 4 vCPUs (Intel Xeon).", "The learned potential PET-MAD, first guess at the structure, which DFT may not use (12 atoms): 16 s on 4 vCPUs (AMD EPYC).", "The learned potential PET-OMat, relaxations of the shaken end members, with the choice of their supercell (48 atoms): 42 s on 4 vCPUs (AMD EPYC).", "icet and the learned potential PET-OMat, search for a special quasirandom structure, and its relaxation to start DFT from (48 atoms): 40 s on 4 vCPUs (AMD EPYC).", "r²SCAN relaxation, unconverged (48 atoms, 80 k-points, spin-polarised, 6 steps): 43 min on 16 vCPUs (AMD EPYC).", "HSE06 single point with band energies (48 atoms, 18 k-points, bands at 1 k-point, spin-polarised): 8.2 min on 32 vCPUs (AMD EPYC).", "Together these used 48 vCPU-hours.", "Its runs, timed or not, include those on its pure end members."]}}